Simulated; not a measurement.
{"formula": "CsPbNpCl6", "space_group": "Imma", "property": "magnetic ground state among collinear orders", "method": {"name": "r²SCAN+U (U = 1 eV on Np)", "program": "dft", "known_error": "Our tests don't give its error for the magnetic order of a compound of Np or Pu, and it can choose the wrong order, or give one to a crystal that really has none."}, "notes": ["The moments are spins alone, and a site's is that within a sphere whose radius is about 0.4 of its atom's shortest bond.", "The values with spin–orbit coupling rest on a further run, with no atom moved and the spins started along c. All the others leave it out. A small change in an actinide's spin doesn't show that the coupling matters little.", "The moments on neptunium are the spins alone, without the orbital moment, which opposes the spin and is usually as large or larger. The real moments on neptunium, and their order, may be quite different, or they may vanish.", "With spin–orbit coupling a gap in r²SCAN+U is usually too narrow, so it needn't be nearer the real one than the gap without."], "caution": "Some of these results are doubtful; see the notes after them.", "values": {"magnetic_order": "antiferromagnetic", "kind_of_order_is_decided_in_this_method": true, "net_moment_μB_per_formula_unit": 0.0, "site_moments_μB": {"Np": [3.69, -3.69]}, "with_spin_orbit": {"sizes_of_spin_moments_μB": {"Np": 3.56}}, "without_it_on_the_same_k_points": {"sizes_of_spin_moments_μB": {"Np": 3.69}}, "list_of_orders": [{"order": "the ground state's order (spins opposed in all of the Np–Np pairs at 5.17 Å and all at 8.92 Å)", "energy_meV_per_magnetic_atom": -0.9}, {"order": "spins opposed in all of the Np–Np pairs at 5.17 Å and half at 8.92 Å", "energy_meV_per_magnetic_atom": -0.9}, {"order": "spins opposed in all of the Np–Np pairs at 5.17 Å and none at 8.92 Å", "energy_meV_per_magnetic_atom": -0.9}, {"order": "spins opposed in half of the Np–Np pairs at 5.17 Å and half at 8.92 Å", "energy_meV_per_magnetic_atom": -0.5}, {"order": "parallel spins", "energy_meV_per_magnetic_atom": 0}]}, "structure": {"cell": {"a": 9.933, "b": 10.343, "c": 14.822}, "sites": [["Cs", "4e", 0, 0.25, 0.5737], ["Pb", "4c", 0.25, 0.25, 0.25], ["Np", "4a", 0, 0, 0], ["Cl", "4e", 0, 0.25, 0.3429], ["Cl", "4e", 0, 0.25, 0.9341], ["Cl", "16j", 0.2014, 0.0407, 0.123]], "relaxed_in": "r²SCAN+U (U = 1 eV on Np)", "starting_structure": "a calculated one from the Alexandria database"}, "ground_state": {"method": "r²SCAN+U", "program": "dft", "energy_above_hull_meV_per_atom": 107}, "notes_on_the_results": {"notes": ["By their coarse meshes of k-points, the list's energies can be several meV off.", "The lowest orders that were compared lie within 1 meV per magnetic atom of each other, so in this method the crystal would order only below about 10 K, if at all, unless other pairs of spins couple more strongly.", "Spins are opposed in all of the Np–Np pairs at 5.17 Å. The spins form alternating (011) layers, 4.2 Å apart.", "This is the lowest state found from seven collinear starts. The list's distances and energies, per Np, are from rougher runs with fewer k-points, on the structure relaxed from parallel spins. With the full k-points, and relaxed only where that promised a gain, this state lies 0.9 meV per Np below parallel spins. Relaxing this order promised next to no gain, so its structure is the one to which the parallel start relaxed. The list leaves out further states, from 0.0 up.", "The electrons with a U may settle in several states, and this is the lowest that a search found in this cell."]}}